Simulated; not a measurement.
{"formula": "MgCr2O(PO4)2", "space_group": "Pnma", "property": "Bader charges", "method": {"name": "r²SCAN+U (U = 1 eV on Cr), with Bader's analysis of the density", "program": "our DFT code", "known_error": "In our tests on over 100 crystals, our DFT code's and VASP's mean charges of an element differed by 0.01 e in the median, and by about 0.3 e at most, in perchlorates, where our DFT code's match a calculation with all the electrons."}, "notes": ["Sites are numbered by element in the order of the structure's list, and are given only where an element's atoms differ by 0.05 e or more.", "A Bader charge is not an oxidation state: in a salt it's usually smaller, and in an alloy it also counts how the atoms share the space.", "Our own script averages the atoms' charges, and gives any maximum of the density on a bond between two like atoms of a non-metal or metalloid to those atoms.", "The remaining notes are on the crystal's structure and ground state.", "In our tests on oxides, the gap in r²SCAN with a U missed measured ones by 0.5 eV on average, and was about as often too wide as too narrow.", "r²SCAN+U can choose the wrong magnetic order, or give one to a crystal that really has none."], "caution": "The crystal's structure or ground state is in some doubt; see the notes after the results.", "structure": {"cell": {"a": 13.967, "b": 6.223, "c": 7.086}, "sites": [["Mg", "4c", 0.2216, 0.25, 0.0833], ["Cr", "4a", 0, 0, 0], ["Cr", "4c", 0.1241, 0.25, 0.6415], ["P", "4c", 0.3087, 0.25, 0.6112], ["P", "4c", 0.4257, 0.25, 0.1309], ["O", "4c", 0.0021, 0.25, 0.5153], ["O", "4c", 0.056, 0.25, 0.8723], ["O", "4c", 0.2364, 0.25, 0.4469], ["O", "4c", 0.2456, 0.25, 0.7916], ["O", "4c", 0.4733, 0.25, 0.3297], ["O", "8d", 0.1321, 0.5396, 0.1105], ["O", "8d", 0.1444, 0.5611, 0.6201]], "relaxed_in": "r²SCAN+U (U = 1 eV on Cr)", "starting_structure": "a calculated one from the Materials Project"}, "values": {"mean_charges_e": {"Mg": 1.8, "Cr": 1.94, "P": 3.89, "O": -1.49}, "charges_of_unlike_sites_e": {"O1": -1.53, "O2": -1.22, "O3": -1.52, "O4": -1.53, "O5": -1.49, "O6": -1.54, "O7": -1.54}, "mean_basin_volumes_Å3": {"Mg": 5.5, "Cr": 7.9, "P": 2.7, "O": 14.1}}, "ground_state": {"method": "r²SCAN+U", "program": "our DFT code", "energy_above_hull_meV_per_atom": 40, "magnetic_order": "ferromagnetic", "kind_of_order_is_decided_in_this_method": false}, "notes_on_the_results": {"notes": ["The remaining notes are on the crystal's structure and ground state.", "The magnetic order is undecided, since the lowest states are too close to rank with confidence."]}, "run_times": {"this_property": ["Our DFT code, r²SCAN+U single point with Bader charges (56 atoms, 64 k-points, spin-polarised): 2.0 min on 16 vCPUs (AMD EPYC)."]}}